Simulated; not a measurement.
{"material": "amorphous In₉₅Sn₅ oxide", "nominal_atomic_percent": {"In": 37.62, "O": 60.4, "Sn": 1.98}, "how_its_cells_were_made": "The learned potential PET-MAD-S 1.6 cooled 6 melts of about 101 atoms (starting temperature 3200 to 3600 K) at 73 to 210 K/ps, with its pressure corrected to DFT's, to 45% of their starting temperature, and then to 300 K in a few ps. VASP, in r²SCAN+rVV10 without spin, then relaxed each glass's atoms and volume at 0 K. Springs kept the hot anions from pairing. So fast a quench leaves more disorder than a real glass has, and the composition may really crystallise or unmix.", "cell": "Number 4 of 6. One cell's values scatter about the glass's.", "atoms_in_the_cell": {"In": 38, "O": 61, "Sn": 2}, "structure": {"method": "A learned potential's quench, last relaxed in r²SCAN+rVV10 by our DFT code.", "cubic_cell_side_angstrom": 11.013, "positions_angstrom": {"In": [[2.44, 3.15, 8.11], [9.56, 8.93, 2.63], [8.3, 4.05, 8.64], [7.19, 8.69, 0.68], [4.7, 6.4, 8.57], [3.64, 0.48, 4.66], [1.92, 5.63, 10.98], [2.03, 0.27, 10.13], [7.3, 6.14, 3.37], [10.76, 0.01, 4.92], [5.88, 5.21, 0.39], [8.96, 9.3, 6.77], [10.96, 2.92, 10.64], [8.72, 0.56, 10.57], [10.5, 6.8, 4.91], [4.68, 3.5, 5.86], [0.16, 5.82, 8.17], [1.85, 8.57, 2.7], [6.36, 3.03, 3.29], [9.35, 6.06, 0.54], [5.14, 9.1, 6.23], [3.19, 2.89, 1.49], [3.7, 5.74, 2.74], [7.99, 7.32, 8.98], [10.91, 8.76, 9.93], [5.09, 0.5, 1.02], [7.2, 1.04, 6.21], [1.88, 9.11, 7.15], [5.6, 2.46, 9.51], [5.91, 10.09, 9.1], [1.29, 0.61, 2.24], [9.17, 3.68, 5.56], [2.89, 6.3, 5.83], [10.52, 1.01, 7.9], [10.14, 3.68, 2.52], [3.45, 8.7, 10.82], [8.52, 0.89, 2.74], [6.72, 6.13, 6.22]], "O": [[5.11, 8.15, 9.64], [10.89, 4.67, 0.82], [3.65, 7.75, 7.21], [9.72, 8.78, 4.88], [7.11, 8.2, 7.12], [5.23, 9.36, 1.38], [5.83, 7.49, 4.89], [1.9, 9.35, 9.26], [7.53, 3.04, 6.85], [1.01, 7.19, 6.35], [10.82, 2.09, 5.87], [6.64, 0.77, 10.2], [4.46, 2.87, 7.9], [4.63, 5.41, 6.7], [8.52, 2.87, 3.74], [0.13, 10.26, 6.81], [2.86, 2.25, 5.64], [7.29, 6.72, 10.99], [1.27, 4.19, 9.5], [7.54, 8.17, 2.76], [3.34, 10.25, 6.31], [5.51, 6.63, 2.19], [0.11, 7.49, 3.0], [5.21, 10.09, 4.27], [8.61, 0.17, 7.59], [9.76, 8.1, 0.59], [9.37, 5.66, 9.54], [9.49, 2.33, 9.29], [0.88, 2.49, 3.22], [1.67, 4.56, 6.76], [1.02, 6.94, 9.69], [7.74, 9.3, 9.78], [8.4, 5.03, 2.06], [6.94, 3.79, 10.27], [1.5, 1.79, 0.49], [8.53, 5.95, 5.09], [4.1, 10.63, 10.27], [6.17, 4.68, 4.56], [1.43, 1.46, 8.56], [3.54, 1.1, 2.53], [10.6, 10.85, 9.91], [8.32, 10.36, 1.3], [6.79, 5.72, 8.25], [10.84, 4.68, 4.4], [1.85, 9.92, 1.01], [5.84, 10.83, 7.21], [5.56, 1.85, 4.94], [6.59, 1.41, 2.1], [3.02, 4.69, 4.46], [9.86, 7.99, 8.2], [8.53, 0.26, 4.79], [1.75, 10.42, 3.97], [2.76, 7.28, 1.15], [4.08, 5.39, 10.26], [2.29, 4.65, 1.74], [5.02, 4.04, 1.97], [4.18, 2.13, 10.91], [3.37, 7.62, 3.84], [10.42, 10.85, 2.85], [9.78, 4.68, 7.22], [9.59, 2.02, 1.12]], "Sn": [[1.34, 3.4, 5.0], [5.34, 8.45, 3.2]]}}, "density": {"method": "The volume that VASP's r²SCAN+rVV10 gave after the learned potential's quench.", "known_error": "It was 4% from the measured density (root mean square) in 45 oxide glasses and dense films.", "g_per_cm3": 6.93}, "thermal_conductivity": {"method": "Calculated by the harmonic theory of Allen and Feldman, in r²SCAN+rVV10 without spin, by our plane-wave PAW DFT code. That relaxed the cell's atoms again at its volume, to 0.003 eV/Å, and found its force constants by perturbation theory, at 500 eV and Γ. They were interpolated to 4×4×4 wavevectors, with the long-ranged forces of the Born charges. A mode's diffusivity sums its couplings to the others by the heat flux, and we gave that sum's delta function a Gaussian's standard deviation of 0.98 meV, which is four spacings of the lower half of the modes. The modes have Bose–Einstein statistics, and the structure is frozen at every temperature. Anharmonicity, the long free paths of sound waves, any electrons' heat and a film's interfaces are left out.", "known_error": "It usually reads low, and it failed its check on films. For about 55 bulk oxide glasses at room temperature, it gave a median 0.8 of the measured value, and 0.65 to 1.1 for eight in ten. About a quarter of those were measured as diffusivities, which we multiplied by our own heat capacities. For 19 oxide and nitride films the median was 0.8 too, but that range was 0.5 to 1.6, and it predicted the changes between one laboratory's films no better than assuming none. In–Zn and In–Ga–Zn oxides read 0.45 to 0.75, and no oxide of Hf or Zr could be checked. Other temperatures are nearly unchecked, and the cold values can be much lower still, as Si₃N₄'s was at 100 K.", "at_300_k_w_per_m_k": 0.798, "along_x_y_and_z_at_300_k_w_per_m_k": [0.715, 0.853, 0.825], "by_temperature_w_per_m_k": {"100 K": 0.448, "150 K": 0.589, "200 K": 0.686, "250 K": 0.753, "300 K": 0.798, "400 K": 0.851, "500 K": 0.88, "600 K": 0.896}}, "dielectric_response": {"method": "Perturbation theory in r²SCAN+rVV10 by our DFT code, on a shifted 2×2×2 mesh, with the ions' part from the harmonic modes at Γ. One soft mode can dominate that part in a cell.", "known_error": "These weren't themselves checked against measurements. In 356 oxide cells both constants were a median 2% above those of a method in VASP, whose static constant erred by about 25% against measured oxides. That one was 1.6 to 1.8 times too high for five of nine films with much La or Zr, and only 0.4 to 0.6 of the four highest measured constants, those of Nb₂O₅, SrTa₂O₆, LaLuO₃ and a bismuth borate.", "electronic_dielectric_constant": 4.62, "static_dielectric_constant": 17.5, "mean_born_charges_e": {"In": 3.28, "O": -2.17, "Sn": 4.03}}, "notes_on_the_results": {"remarks": ["1 of the 6 melts showed Bragg peaks at first, and ended amorphous only when cooled again, faster."]}, "run_times": ["r²SCAN+rVV10 relaxation, perturbation theory with a field and Allen–Feldman sums in our DFT code (101 atoms): 685 s on 16 vCPUs (AMD EPYC)."]}